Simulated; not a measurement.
{"material": "amorphous SiO₂/largely crystalline HfO₂ with an oxide layer of 75% Ga and 25% La", "family": "dipole layers between amorphous silica and largely crystalline hafnia", "design": {"dopant": "Ga", "codopant": "La", "share": 25}, "added_cations_1e14_per_cm2": {"Ga": 5.44, "La": 1.81}, "method": "Learned potentials made this structure. NEP89 quenched the two films, and PET-MAD relaxed them, and then, with every mass set to 25 u, melted the middle of the stack at 5000 K, held it at 3200 K for 4.5 ps, cooled it to 1400 K in 9 ps and then to 100 K, and relaxed it. r²SCAN at 500 eV (PAW, Γ point, dipole correction) then relaxed it for up to 12 steps, towards 0.12 eV/Å. Atoms tagged 0 stayed where the potentials put them, and those tagged 2 moved as one body. The undoped stacks' and crystalline oxides' values were calculated beforehand in the DFT code, with the same PAW files. A threshold shift is the vacuum step of a blank, which is the same stack with a layer of HfO₂, less this stack's.", "check_against_measurements": "This method missed its check: for six elements, differences between mean shifts were 0.32 V off, where 0.25 was allowed and predicting no change gives 0.44. That supports a large change's direction, and not its size. The other quantities are unchecked. No measured shift was compared for Ga.", "limits": "There is no silicon channel, gate metal or fixed charge, and the layer was put at the interface by hand. The potentials have no explicit long-range electrostatics. PET-MAD's energies favour large dipoles more than r²SCAN's do, so it probably exaggerates differences between layers. The slab's free faces can set its gap. The melt's height is fixed by an assumed volume for each oxide, which the added thickness mostly repeats.", "note": "This is one small glass. Its step scatters from glass to glass by 0.6 to 1.2 V, depending on the layer, so only the mean of many is a prediction. A state's shares are as the DFT code divides it among the atoms, and another division would give other shares.", "zero_of_the_shifts": "The blank only adds HfO₂ to HfO₂, which should shift nothing, yet its vacuum step lies 0.26 ± 0.05 V from that of the stack with no layer, for an unknown cause. So the zero of these shifts is unsure by about that much, and those from the blank were mostly more negative than the measured ones. This layer's mean shift is negative from the blank and positive from the stack with no layer, so the calculation doesn't show which way it moves a threshold.", "threshold_shift_of_all_cells_V": {"mean": -0.151, "standard_error": 0.07, "cells": 128, "mean_from_the_stack_with_no_layer": 0.114}, "r2SCAN": {"vacuum_step_hafnia_less_silica_eV": -0.679, "slab_gap_eV": 4.062, "highest_filled_state_shares": {"O": 0.95, "Si": 0.01, "Hf": 0.02, "Ga": 0.02, "La": 0.0}, "lowest_empty_state_shares": {"O": 0.55, "Si": 0.06, "Hf": 0.08, "Ga": 0.21, "La": 0.11}, "threshold_shift_V": -1.151, "largest_force_left_eV_per_angstrom": 0.112, "dopants": {"Ga": {"effective_coordination_number": 4.0, "oxygen_bond_angstrom": 1.867, "share_of_its_oxygens_on_Si": 0.33, "share_of_its_oxygens_on_Hf": 0.44}, "La": {"effective_coordination_number": 5.97, "oxygen_bond_angstrom": 2.474, "share_of_its_oxygens_on_Si": 0.64, "share_of_its_oxygens_on_Hf": 0.36}}, "Si_O_Si_bridges": 41, "oxygens_on_one_Si": 14, "O_O_bonds": 0}, "structure_from_the_learned_potentials": {"cell_angstrom": [10.5, 10.5, 29.0], "elements": "O O Si O O Si O O O O Si Si O Si O O Si Si Si O Si O O O Si Si O O O O Si Si O O O O Si O O O O O Si O Si Si O Si O O O O Si O O O O O O O O Si O Si Si Si O O Si O O O O O Hf O O O O O O Hf Hf Hf Hf O Hf Hf O O O O O O O Hf O Hf O O O O O O Hf O Hf Hf O O Hf O Hf O O O O O Hf Hf Hf O O Hf O O O Hf O O O Hf Hf O O Hf O O O O Hf Hf O O O O Ga La Ga Ga O O La O O O Ga O Ga O O Ga O O", "tags": "10011100110111100111001010010100011010000001010000110001011001111111010121122121211112211111222221211221122211222122111111112222111221221211222211111111111111111111", "positions_angstrom": [[3.375, 2.091, 10.135], [4.109, 6.675, 7.506], [1.584, 4.051, 8.029], [1.46, 7.029, 18.144], [7.283, 5.844, 11.136], [2.735, 3.493, 10.772], [2.352, 7.379, 5.752], [8.678, 5.124, 7.646], [5.908, 0.786, 11.332], [8.308, 3.842, 9.627], [1.629, 8.667, 6.473], [9.703, 3.218, 14.849], [1.36, 9.307, 13.117], [1.632, 9.342, 9.473], [7.355, 2.525, 12.642], [1.655, 8.47, 8.099], [7.398, 9.168, 8.562], [3.835, 4.005, 16.1], [7.049, 10.081, 11.401], [3.052, 3.222, 14.883], [3.836, 0.393, 6.331], [2.869, 3.189, 7.561], [2.317, 5.469, 13.592], [0.127, 3.354, 7.865], [1.156, 8.056, 12.118], [7.943, 5.652, 6.282], [7.91, 9.407, 5.462], [0.72, 8.632, 10.609], [6.96, 10.434, 7.642], [3.151, 9.822, 10.128], [5.672, 6.67, 7.925], [6.789, 10.482, 6.021], [5.194, 10.15, 5.781], [1.442, 0.432, 8.99], [0.809, 6.436, 15.497], [5.534, 3.272, 6.687], [0.806, 5.782, 13.999], [0.074, 8.82, 5.985], [6.182, 8.06, 8.621], [6.534, 6.389, 6.594], [7.602, 4.289, 5.41], [2.514, 9.981, 6.079], [3.943, 3.288, 6.331], [3.79, 8.227, 14.835], [9.007, 8.393, 6.188], [8.043, 1.313, 13.466], [3.984, 0.674, 7.936], [2.973, 6.073, 6.5], [8.116, 2.613, 7.312], [3.692, 1.853, 5.577], [8.223, 0.06, 12.409], [1.675, 4.048, 9.67], [9.042, 3.619, 8.16], [3.614, 4.779, 5.677], [7.008, 1.477, 5.376], [6.893, 1.126, 17.573], [8.846, 6.849, 5.635], [4.708, 2.56, 12.83], [2.862, 0.908, 13.777], [8.65, 8.45, 7.786], [5.913, 5.393, 8.893], [3.052, 0.786, 9.259], [6.165, 8.789, 11.835], [3.203, 2.464, 13.46], [5.97, 2.382, 11.834], [6.913, 4.687, 10.053], [3.722, 4.729, 11.026], [6.015, 3.452, 10.647], [7.038, 2.917, 6.146], [7.778, 9.723, 10.008], [1.665, 5.462, 7.251], [9.559, 1.802, 13.906], [0.459, 5.963, 23.617], [4.295, 0.539, 17.997], [2.677, 4.054, 19.431], [8.1, 7.704, 21.608], [5.379, 0.709, 21.803], [8.882, 4.182, 17.855], [8.144, 2.453, 23.563], [4.01, 9.442, 19.996], [0.454, 2.463, 23.622], [2.508, 7.37, 16.286], [10.137, 5.95, 17.875], [7.942, 7.771, 19.573], [7.144, 4.681, 16.435], [0.452, 9.466, 23.624], [6.852, 4.204, 23.19], [2.846, 7.778, 19.486], [6.428, 8.975, 16.509], [1.255, 9.056, 16.426], [8.998, 9.485, 15.85], [3.877, 8.101, 17.754], [8.1, 4.202, 21.605], [8.144, 9.45, 23.569], [5.379, 4.209, 21.8], [1.602, 7.714, 23.194], [0.129, 0.711, 21.806], [2.721, 0.652, 19.376], [2.849, 7.72, 21.608], [4.046, 2.466, 19.885], [5.058, 6.504, 13.042], [8.099, 0.701, 21.61], [5.379, 7.712, 21.802], [5.381, 3.471, 16.026], [5.358, 2.367, 18.175], [0.127, 7.714, 21.808], [4.264, 2.46, 22.089], [6.85, 7.705, 23.193], [8.639, 6.236, 16.376], [0.077, 2.62, 16.079], [1.6, 0.714, 23.198], [8.149, 5.948, 23.563], [9.515, 2.458, 22.092], [3.479, 3.397, 17.614], [5.703, 2.457, 23.617], [2.895, 9.465, 23.568], [6.7, 2.354, 19.776], [1.507, 9.423, 19.508], [7.74, 4.269, 19.569], [0.081, 9.534, 18.098], [0.078, 2.473, 18.232], [9.373, 0.689, 17.997], [3.544, 5.889, 19.889], [7.931, 0.732, 19.45], [2.85, 4.212, 21.604], [2.9, 5.964, 23.558], [2.897, 2.467, 23.566], [9.517, 5.958, 22.091], [7.132, 7.646, 14.08], [9.427, 5.926, 19.841], [0.975, 4.4, 18.335], [9.513, 9.461, 22.095], [6.848, 0.704, 23.195], [6.274, 4.193, 18.188], [5.706, 5.958, 23.614], [4.267, 5.961, 22.086], [1.519, 2.359, 19.724], [0.129, 4.209, 21.806], [9.266, 2.472, 19.895], [9.346, 7.882, 18.095], [1.604, 4.212, 23.192], [4.262, 9.461, 22.093], [5.702, 9.457, 23.621], [2.85, 0.718, 21.611], [6.735, 9.398, 19.204], [8.185, 3.588, 15.155], [6.708, 7.046, 12.343], [0.828, 0.26, 15.008], [7.982, 7.86, 15.773], [7.462, 0.03, 16.198], [10.41, 4.421, 14.019], [3.434, 5.562, 16.16], [3.823, 9.522, 12.75], [2.204, 2.975, 12.246], [2.711, 7.579, 11.809], [1.348, 0.844, 17.764], [5.238, 9.378, 18.026], [9.241, 9.549, 20.003], [3.466, 5.948, 12.312], [6.893, 6.145, 19.62], [7.074, 0.835, 14.633], [5.343, 7.229, 14.799], [0.279, 6.865, 12.81], [6.06, 6.244, 16.068]]}, "structure_after_r2SCAN": {"cell_angstrom": [10.5, 10.5, 29.0], "elements": "O O Si O O Si O O O O Si Si O Si O O Si Si Si O Si O O O Si Si O O O O Si Si O O O O Si O O O O O Si O Si Si O Si O O O O Si O O O O O O O O Si O Si Si Si O O Si O O O O O Hf O O O O O O Hf Hf Hf Hf O Hf Hf O O O O O O O Hf O Hf O O O O O O Hf O Hf Hf O O Hf O Hf O O O O O Hf Hf Hf O O Hf O O O Hf O O O Hf Hf O O Hf O O O O Hf Hf O O O O Ga La Ga Ga O O La O O O Ga O Ga O O Ga O O", "tags": "10011100110111100111001010010100011010000001010000110001011001111111010121122121211112211111222221211221122211222122111111112222111221221211222211111111111111111111", "positions_angstrom": [[3.401, 2.1, 10.102], [4.109, 6.675, 7.506], [1.584, 4.051, 8.029], [1.833, 6.973, 17.98], [7.43, 5.853, 11.014], [2.805, 3.524, 10.734], [2.352, 7.379, 5.752], [8.678, 5.124, 7.646], [6.023, 0.784, 11.267], [8.346, 3.817, 9.619], [1.629, 8.667, 6.473], [9.991, 3.152, 14.624], [1.558, 9.282, 13.04], [1.65, 9.342, 9.47], [7.548, 2.541, 12.45], [1.655, 8.47, 8.099], [7.398, 9.168, 8.562], [4.188, 3.987, 15.915], [7.166, 10.09, 11.351], [3.274, 3.235, 14.785], [3.836, 0.393, 6.331], [2.869, 3.189, 7.561], [2.59, 5.62, 13.619], [0.127, 3.354, 7.865], [1.313, 8.025, 12.07], [7.943, 5.652, 6.282], [7.91, 9.407, 5.462], [0.767, 8.605, 10.604], [6.96, 10.434, 7.642], [3.179, 9.823, 10.091], [5.672, 6.67, 7.925], [6.789, 10.482, 6.021], [5.194, 10.15, 5.781], [1.443, 0.432, 8.997], [1.036, 6.25, 15.525], [5.534, 3.272, 6.687], [1.036, 5.75, 13.956], [0.074, 8.82, 5.985], [6.182, 8.06, 8.621], [6.534, 6.389, 6.594], [7.602, 4.289, 5.41], [2.514, 9.981, 6.079], [3.943, 3.288, 6.331], [4.076, 8.243, 14.676], [9.007, 8.393, 6.188], [8.252, 1.354, 13.298], [3.984, 0.674, 7.936], [2.973, 6.073, 6.5], [8.116, 2.613, 7.312], [3.692, 1.853, 5.577], [8.381, 0.061, 12.292], [1.697, 4.054, 9.664], [9.042, 3.619, 8.16], [3.614, 4.779, 5.677], [7.008, 1.477, 5.376], [7.303, 1.047, 17.349], [8.846, 6.849, 5.635], [4.875, 2.58, 12.753], [3.037, 0.91, 13.654], [8.65, 8.45, 7.786], [5.913, 5.393, 8.893], [3.051, 0.793, 9.253], [6.285, 8.799, 11.766], [3.379, 2.464, 13.378], [6.11, 2.384, 11.745], [6.959, 4.687, 10.002], [3.798, 4.76, 10.931], [6.053, 3.454, 10.564], [7.038, 2.917, 6.146], [7.88, 9.73, 9.959], [1.665, 5.462, 7.251], [9.805, 1.778, 13.655], [0.902, 5.859, 23.344], [4.695, 0.464, 17.735], [3.073, 3.979, 19.18], [8.542, 7.6, 21.336], [5.822, 0.605, 21.531], [9.279, 4.127, 17.571], [8.586, 2.348, 23.29], [4.492, 9.329, 19.702], [0.897, 2.359, 23.35], [2.841, 7.312, 16.095], [10.536, 5.868, 17.502], [8.38, 7.638, 19.304], [7.459, 4.653, 16.182], [0.895, 9.361, 23.351], [7.294, 4.099, 22.917], [3.269, 7.667, 19.244], [6.697, 8.915, 16.239], [1.538, 8.931, 16.216], [9.254, 9.444, 15.514], [4.236, 8.023, 17.491], [8.542, 4.097, 21.332], [8.586, 9.345, 23.296], [5.821, 4.104, 21.527], [2.044, 7.61, 22.922], [0.572, 0.607, 21.534], [3.142, 0.58, 19.12], [3.292, 7.616, 21.335], [4.462, 2.37, 19.639], [5.27, 6.488, 12.95], [8.542, 0.596, 21.338], [5.821, 7.608, 21.529], [5.724, 3.502, 15.707], [5.774, 2.277, 17.972], [0.57, 7.609, 21.535], [4.706, 2.355, 21.817], [7.293, 7.6, 22.92], [8.959, 6.166, 16.076], [0.378, 2.53, 15.831], [2.042, 0.609, 22.925], [8.591, 5.844, 23.291], [9.957, 2.354, 21.819], [3.914, 3.322, 17.412], [6.145, 2.353, 23.344], [3.338, 9.361, 23.295], [7.124, 2.252, 19.543], [1.97, 9.357, 19.318], [8.17, 4.197, 19.298], [0.505, 9.422, 17.969], [0.49, 2.394, 17.987], [9.799, 0.569, 17.736], [3.982, 5.79, 19.625], [8.351, 0.635, 19.183], [3.293, 4.107, 21.331], [3.343, 5.86, 23.286], [3.34, 2.362, 23.293], [9.959, 5.853, 21.818], [7.42, 7.631, 13.883], [9.821, 5.853, 19.573], [1.378, 4.319, 18.072], [9.955, 9.356, 21.822], [7.291, 0.6, 22.922], [6.678, 4.084, 17.942], [6.149, 5.853, 23.341], [4.71, 5.856, 21.813], [1.936, 2.272, 19.466], [0.571, 4.104, 21.533], [9.688, 2.381, 19.614], [9.733, 7.794, 17.776], [2.047, 4.107, 22.92], [4.705, 9.357, 21.82], [6.144, 9.352, 23.348], [3.292, 0.614, 21.338], [7.185, 9.294, 18.923], [8.479, 3.534, 14.907], [6.877, 7.048, 12.216], [1.003, 0.198, 14.902], [8.314, 7.803, 15.548], [7.735, -0.043, 15.933], [10.717, 4.361, 13.83], [3.782, 5.534, 16.033], [3.98, 9.52, 12.638], [2.34, 3.035, 12.23], [2.847, 7.56, 11.68], [1.753, 0.743, 17.522], [5.607, 9.296, 17.843], [9.687, 9.43, 19.734], [3.669, 5.976, 12.236], [7.289, 6.051, 19.338], [7.282, 0.909, 14.477], [5.658, 7.294, 14.693], [0.459, 6.855, 12.829], [6.388, 6.238, 15.895]]}, "run_times": ["melt and quench of 2 cells with the learned potential PET-MAD, 64 runs (164 atoms): 2,254 to 5,695 s each on 4 vCPUs (AMD EPYC, Intel Xeon).", "r²SCAN relaxation, 128 runs (164 atoms): 129 to 1,368 s each on 16 vCPUs (AMD EPYC, Intel Xeon).", "HSE06 single point, 4 runs (164 atoms): 398 to 776 s each on 16 vCPUs (AMD EPYC)."]}